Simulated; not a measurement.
{"property": "core-level binding energies and their shifts (XPS)", "surface": "zinc-blende ZnS(110), with one H₂S for each top Zn, a third of them split into SH and H", "species": "SiMe3(NMe2) ((dimethylamino)trimethylsilane), after a reaction on the surface. It has become C5H16NSi (with H from the slab, with no bond to the surface). Within the slab 1 S–H bond opened.", "structure_from": "r²SCAN+rVV10 in our DFT code relaxed it, after a search with a learned potential. That search was for the whole adsorbate and met this product on the way, so other products may lie lower, and the barrier to it wasn't calculated.", "slab": "The slab was cut from the bulk crystal, with 5 atomic layers and a bare, relaxed back. The lowest 2 are held. The top's arrangement is the lowest in DFT of several that annealing with the learned potential PET-MAD-S proposed. Here its cell has 30 Zn, 36 S, 27 H, Si, 5 C and N in all, on 1.22 nm², which makes 0.82 of the added species per nm². Its whole H₂S molecules would probably leave at the temperatures of deposition. The clean face is metastable, as a rearranged form of a slab of 78 atoms lies about 0.1 eV lower in r²SCAN+rVV10.", "definition": "A binding energy is the energy that takes one electron out of that atom's core shell, with the other electrons relaxed and the nuclei held, as in the main line of an X-ray photoelectron spectrum (XPS). It counts from the clean face's vacuum level, with the substrate's own lines held where they are on the clean face, as spectra are aligned in practice. A measured spectrum counts from the sample's Fermi level, and so lies several eV lower, so it's the distances between the lines here, the substrate's included, that compare with one. A shift is this line less the other, so that a positive one is a higher binding energy. Its initial-state part is the change in the depth of the shell's Kohn–Sham level without a hole, and its final-state part is the rest, which is negative where the hole is better screened. Satellites, multiplets and vibrations are left out.", "method": "Plane-wave PAW DFT in VASP 6.6.1, in r²SCAN, HSE06 and PBEsol, all on that one structure, with a cutoff of 450 eV, real-space projectors, Gaussian smearing of 0.05 eV, a shifted 2×2 mesh, and the Coulomb kernel cut off across the vacuum. The PAW files are Zn, S_GW, H, Si_GW, C and N_GW. Each energy is the difference of two self-consistent total energies, with and without the hole (ΔSCF). The hole is spherical and has no spin, and the rest of the core is frozen. The runs have no spin. The electron leaves the slab. Our own classical correction turns the thin slab, with a hole in every cell, into a thick solid with one hole. It treats the hole as a charge in a layered dielectric (after Komsa and Pasquarello, Phys. Rev. Lett. 110, 095505, 2013), whose permittivity is the slab's own answer to a field in r²SCAN. With a hole the bands' fillings are held, with few or no empty bands, so VASP's warnings of too few bands and of their order are expected. The energy is minimised until a step gains under 3 meV, or for at most 16 steps (twice, if those still gain over 30), in PBEsol from the ground state's orbitals, and then in each other functional from the last one's. That aims at the state which grows out of the ground state, though where the hole pulls an empty level down, electrons can drift into it. HSE06 took one point of that mesh, plus r²SCAN's change from there to the whole mesh. Charges are Bader's, from critic2, and count the hole's own. They're only a rough guide to a shift, since a hole makes its atom's basin swell, and the border between two atoms of one element moves easily. So a species' gain of Bader electrons overstates what the hole draws from the slab, most of all where its atom is bonded to the surface. A bond here is a distance within about 0.4 Å of the sum of two covalent radii. For H that is 0.3 Å, so a line's fragment may be named without an H that bridges to the surface.", "scale": "The calculation gives only differences, so each functional is made to match one measured line of each element, which no shift depends on: Si 2p3/2 at 107.1 eV in SiH4 gas (our estimate from the 107.3 eV that Ozaki et al., 2016 give for Si 2p, which we take for the doublet's centre); N 1s at 405.52 eV in NH3 gas (as given by Jana and Herbert, 2023); C 1s at 290.84 eV in CH4 gas (as given by Wang and Chong, 2025); S 2p3/2 at 170.2 eV in H2S gas (as given by Jolly, 1980); Zn 2p3/2 at 1021.8 eV from the Fermi level in zinc (as given by the X-Ray Data Booklet), with HSE06 made to match r²SCAN on ZnMe2 gas instead. ", "known_errors": "Our lab check was on bare and ended faces of Si, Ge, diamond and SiC, small organic molecules on Si and Ge, and bare III–V faces. r²SCAN missed 31 measured shifts between two lines of one element in one sample by 0.12 eV on average, or 25% of their mean size (HSE06 by 0.12 eV and PBEsol by 0.14 eV), and by 0.6 at most, and had the right sign in 24 of the 25 of 0.2 eV or more. It missed 6 distances between lines of unlike elements by 0.17 eV on average, or 0.06% (HSE06 by 0.16 eV and PBEsol by 0.24 eV), and by 0.3 at most. In a change of those from one species or surface to another it missed by 0.23 eV, or 25% of the changes' mean size. That met our own marks. It had no case like this one, with such a species on this sort of substrate, so these values' errors may be larger. The scale of Zn is set in a metallic crystal, and carries over to other materials less well. On such scales r²SCAN's binding energies of gases were off from measurements by -0.1 to +0.1 eV for Sn, -1.2 to -0.3 eV for Ti, -1.1 to -0.3 eV for Cr, +0.3 to +0.4 eV for Fe and +0.2 to +0.9 eV for Co (at most 0.3%), and no other element was tested. A distance between such a line and another element's has that error too, and shifts between like compounds should be surer. On the molecules by which we chose the PAW files, r²SCAN's shifts differed on average from those of all-electron PySCF, whose whole core relaxes, by 0.18 eV for Si (7%; 6 molecules; 0.11 eV in the final-state part alone), 0.04 eV for N (1%; 8 molecules; 0.02 eV in the final-state part alone), 0.05 eV for C (1%; 10 molecules; 0.03 eV in the final-state part alone), 0.29 eV for S (6%; 6 molecules; 0.05 eV in the final-state part alone) and 0.14 eV for Zn (6%; 3 molecules; 0.29 eV in the final-state part alone). In tests on a few insulators and semiconductors, a line moved by 0.03 eV on average and 0.16 at most with the holes twice as far apart, at the same coverage (21 holes, in PBEsol); by 0.03 eV on average and 0.10 at most with a thicker slab (9 holes, in PBEsol); by 0.01 eV on average and 0.08 at most with a finer k-mesh (15 holes, in PBEsol); by 0.03 eV on average and 0.13 at most with a cutoff of 600 eV and exact projectors (9 holes, in r²SCAN). Between our thin slabs of one compound, the distance of the substrate's own lines from each other varies by up to about 0.4 eV (0.7 in SrTiO₃). No shift of a surface species from a free molecule was checked against measurements, and such a one also has the error of the face's vacuum level. The lines are for this coverage, and include the field of the species in the other cells. In three PBEsol tests outside metals, a quarter of the coverage moved a line by 0.14 to 0.37 eV, or 14 to 27% of the species' change to the vacuum level. A line also depends on its structure: bonds 0.02 Å shorter moved one molecule's Hf 4f by 0.22 eV.", "substrate": {"about": "Its own lines are of a hole on one atom near the clean slab's middle, which is only 6 Å under its outermost atoms, moved by their initial-state shifts to the mean of that element's atoms there.", "binding_energy_eV": {"Zn 2p3/2": {"r²SCAN": 1026.57, "HSE06": 1026.63, "PBEsol": 1026.46}, "S 2p3/2": {"r²SCAN": 166.37, "HSE06": 166.36, "PBEsol": 166.47}}, "electronic_permittivity_in_the_slab's_middle_in_r²SCAN": 5.4, "change_of_the_vacuum_level_from_the_clean_face's_in_r²SCAN_eV": -1.55}, "lines": [{"line": "Si 2p3/2", "atom": "Si1", "which_is": "Si in C5H16NSi (which has no bond to the surface), bonded to 3 C and N", "atoms_like_it_with_itself": 1, "bond_lengths_ang": {"C": [1.85, 1.85, 1.86], "N": [1.85]}, "height_over_the_clean_face's_outermost_heavy_atom_ang": 3.3, "binding_energy_eV": {"r²SCAN": 107.16, "HSE06": 107.23, "PBEsol": 107.06}, "shifts": [{"from": "free SiMe3(NMe2)'s Si bonded to N and 3 C", "eV": {"r²SCAN": 1.3, "HSE06": 1.35, "PBEsol": 1.2}, "initial-state_part_in_r²SCAN_eV": 2.27, "final-state_part_in_r²SCAN_eV": -0.97}], "in_r²SCAN": {"bader_charge_without_and_with_the_hole_e": [2.83, 2.0], "species'_gain_of_bader_electrons_with_the_hole": 0.11, "correction_for_the_hole's_images_already_included_eV": 3.33}}, {"line": "N 1s", "atom": "N2", "which_is": "N in C5H16NSi (which has no bond to the surface), bonded to H, 2 C and Si", "atoms_like_it_with_itself": 1, "bond_lengths_ang": {"H": [1.08], "C": [1.49, 1.49], "Si": [1.85]}, "hydrogen_bonds": ["donated to S, 2.01 Å from the H"], "height_over_the_clean_face's_outermost_heavy_atom_ang": 2.3, "binding_energy_eV": {"r²SCAN": 406.32, "HSE06": 406.45, "PBEsol": 406.31}, "shifts": [{"from": "free SiMe3(NMe2)'s N bonded to 2 C and Si", "eV": {"r²SCAN": 2.58, "HSE06": 2.68, "PBEsol": 2.43}, "initial-state_part_in_r²SCAN_eV": 3.85, "final-state_part_in_r²SCAN_eV": -1.27}], "in_r²SCAN": {"bader_charge_without_and_with_the_hole_e": [-1.41, -1.31], "species'_gain_of_bader_electrons_with_the_hole": 0.19, "correction_for_the_hole's_images_already_included_eV": 3.18}}, {"line": "C 1s", "atom": "C3", "which_is": "C in C5H16NSi (which has no bond to the surface), bonded to 3 H and N", "atoms_like_it_with_itself": 2, "bond_lengths_ang": {"H": [1.09, 1.09, 1.09], "N": [1.49]}, "height_over_the_clean_face's_outermost_heavy_atom_ang": 1.9, "binding_energy_eV": {"r²SCAN": 291.72, "HSE06": 291.78, "PBEsol": 291.57}, "shifts": [{"from": "free SiMe3(NMe2)'s C bonded to 3 H and N", "eV": {"r²SCAN": 0.56, "HSE06": 0.61, "PBEsol": 0.43}, "initial-state_part_in_r²SCAN_eV": 1.87, "final-state_part_in_r²SCAN_eV": -1.31}], "in_r²SCAN": {"bader_charge_without_and_with_the_hole_e": [0.31, -0.78], "species'_gain_of_bader_electrons_with_the_hole": 0.13, "range_of_the_like_atoms'_initial-state_shifts_from_this_one_eV": [0.0, 0.1], "correction_for_the_hole's_images_already_included_eV": 3.11}}, {"line": "C 1s", "atom": "C4", "which_is": "C in C5H16NSi (which has no bond to the surface), bonded to 3 H and Si", "atoms_like_it_with_itself": 3, "bond_lengths_ang": {"H": [1.09, 1.09, 1.09], "Si": [1.85]}, "height_over_the_clean_face's_outermost_heavy_atom_ang": 3.7, "binding_energy_eV": {"r²SCAN": 290.48, "HSE06": 290.54, "PBEsol": 290.44}, "shifts": [{"from": "free SiMe3(NMe2)'s C bonded to 3 H and Si", "eV": {"r²SCAN": 0.81, "HSE06": 0.85, "PBEsol": 0.71}, "initial-state_part_in_r²SCAN_eV": 1.73, "final-state_part_in_r²SCAN_eV": -0.92}], "in_r²SCAN": {"bader_charge_without_and_with_the_hole_e": [-0.77, -1.42], "species'_gain_of_bader_electrons_with_the_hole": 0.09, "range_of_the_like_atoms'_initial-state_shifts_from_this_one_eV": [-0.26, 0.27], "correction_for_the_hole's_images_already_included_eV": 3.39}}, {"line": "S 2p3/2", "atom": "S5", "which_is": "surface S bonded to H and Zn", "atoms_like_it_with_itself": 1, "bond_lengths_ang": {"H": [1.35], "Zn": [2.29]}, "hydrogen_bonds": ["donated to S, 2.49 Å from the H", "accepted from N, 2.01 Å from the H"], "height_over_the_clean_face's_outermost_heavy_atom_ang": 0.0, "binding_energy_eV": {"r²SCAN": 166.57, "HSE06": 166.56, "PBEsol": 166.6}, "shifts": [{"from": "the substrate's own line", "eV": {"r²SCAN": 0.21, "HSE06": 0.2, "PBEsol": 0.13}, "initial-state_part_in_r²SCAN_eV": -0.44, "final-state_part_in_r²SCAN_eV": 0.65}], "in_r²SCAN": {"bader_charge_without_and_with_the_hole_e": [-0.57, -0.37], "correction_for_the_hole's_images_already_included_eV": 2.8}}], "agreement_of_the_functionals": {"shifts_whose_sign_they_agree_on": 5, "shifts_whose_sign_they_disagree_on": 0, "their_mean_span": "0.16 eV, or 15% of the shifts' mean size"}, "clean_face's_top_atoms'_binding_energies_in_r²SCAN_eV": ["S bonded to 2 H and Zn, 0.1 Å deep: 168.48", "S bonded to H and Zn, 0.0 Å deep: 166.49", "S bonded to H and 3 Zn, 2.2 Å deep: 167.68", "S bonded to 3 Zn, 1.9 Å deep: 166.10", "S bonded to 4 Zn, 3.8 Å deep: 166.49"], "structure": {"about": "In Å, with z along the outward normal. The atoms with lines are numbered, and the rest of the species and the slab's nearest atoms follow.", "cell_ang": [[11.391, 0.0, 0.0], [0.0, 10.739, 0.0], [0.0, 0.0, 26.0]], "atoms": ["Si1 0.00 0.00 0.00", "N2 1.56 0.37 -0.94", "C3 2.29 -0.84 -1.40", "C4 -0.73 1.65 0.43", "S5 0.20 1.78 -3.30", "H 1.21 0.87 -1.83", "C -1.08 -0.99 -1.12", "H -0.74 -2.02 -1.23", "H -2.09 -1.03 -0.71", "H -1.16 -0.56 -2.12", "C 0.52 -0.96 1.51", "H 0.99 -1.91 1.24", "H -0.36 -1.19 2.10", "H 1.21 -0.40 2.15", "H -0.15 2.20 1.16", "H -1.73 1.49 0.84", "H -0.85 2.26 -0.47", "C 2.47 1.32 -0.25", "H 1.94 2.25 -0.07", "H 3.32 1.51 -0.90", "H 2.80 0.89 0.70", "H 1.61 -1.50 -1.92", "H 2.72 -1.36 -0.55", "H 3.09 -0.52 -2.08", "H 1.07 2.72 -3.73", "Zn 0.20 0.53 -5.21", "H 1.60 -3.41 -3.42", "H 2.42 -1.58 -4.41", "S 4.46 1.85 -3.30", "H -0.21 -2.61 -3.91", "S 0.27 -3.74 -3.32", "H 4.60 -2.49 -3.82", "S -1.50 -1.01 -5.16", "H 3.58 2.79 -3.71", "H -2.70 2.80 -3.87", "S -3.26 1.69 -3.29", "S 3.95 -3.55 -3.28", "S 2.30 -0.71 -5.43", "Zn 4.36 0.59 -5.20"]}, "run_times": ["the ground state of a slab in VASP, in PBEsol and then r²SCAN, with its answer to a field (100 atoms): 1,350 s on 16 vCPUs (AMD EPYC).", "the ground state of a slab in VASP, in PBEsol and then r²SCAN and then HSE06 (100 atoms): 2,041 s on 16 vCPUs (Intel Xeon).", "a core hole of a slab in VASP, in PBEsol and then r²SCAN, 5 runs (100 atoms): 346 to 524 s each on 16 vCPUs (AMD EPYC, Intel Xeon).", "a core hole of a slab in VASP, in PBEsol and then r²SCAN and then HSE06, 5 runs (100 atoms): 842 to 1,246 s each on 16 vCPUs (AMD EPYC, Intel Xeon)."]}